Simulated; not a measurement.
{"material": "amorphous Y₀.₇Ga₀.₃O₁.₅ on Ge", "family": "amorphous insulators on silicon, germanium and other cubic channels", "design": {"channel": "Ge", "host": "Y", "guest": "Ga", "share": 0.3, "nitrogen": 0}, "what": "one periodic stack of amorphous Y₀.₇Ga₀.₃O₁.₅ and Ge(001), with two interfaces", "formula": "Ga15Y35Ge88O91", "method": "A stack is periodic, with two abrupt interfaces on Ge(001), and has no native oxide, interlayer, hydrogen or fixed charge. The insulator has just enough extra anions to take the electrons of the faces' cut bonds. The insulator was melted and quenched between the faces by the learned potential PET-MAD, with every mass set to 25 u, under restraints that keep the channel whole, its back bonds free of anions, the anions apart and the film unpolarised. Then r²SCAN relaxed it for up to about eight steps at one k-point, with the channel's inner planes held, and lined up the two sides by the potentials at their atoms. The insulator's edges are medians over 6 cells of the glass alone, which PET-MAD quenched and r²SCAN relaxed. They are from PBE0 with 1/ε∞ of exact exchange, in one snapshot of PET-MAD's zero-point and 300 K vibrations. The channel's edges are HSE06's at r²SCAN's lattice, with the valence edge raised as spin–orbit coupling raises r²SCAN's. The code is our DFT code, but for the channel's lattice and spin–orbit shift and the glass's ε∞, which are VASP's.", "check_against_measurements": {"summary": "This method failed its check, against internal photoemission from one group on 12 channels and photoemission from seven groups on silicon. Between channels, a change in the insulator's conduction edge over the channel's valence edge was 0.68 eV off (root mean square), where 0.5 was allowed and predicting no change gives 0.70. A change of insulator was 0.69 eV off for electrons, against 0.64, and 0.87 for holes, against 0.92. Without silica, both were about twice as far off as predicting no change. Against internal photoemission, the conduction edges of insulators other than silica lay 0.5 eV too low on silicon, on average, and 0.5 eV too high on germanium. Barriers for holes were 0.7 eV too high on average, and Al₂O₃'s and HfO₂'s on silicon 0.9 to 2.3 eV too high. Nine of the alloy channels weren't compared, SiGe among them. The channel's gap, which the barrier for electrons subtracts, is unchecked, as are the density, the permittivity and the bonds.", "properties": {}}, "caveats": ["The potential feels no long-range field, and it sets where the ions near the interface end up, and so the interface's dipole. Melting eight pairs again in r²SCAN moved their mean barriers by up to 0.7 eV, and the standard errors leave that out.", "A stack has a gap if r²SCAN gives it over 0.3 eV at its one k-point. The others are averaged in, and the mean is unsound if they are the majority.", "By our own rule, a cell is partly crystallised if its cations' strongest Bragg peak is over half a perfect crystal's. Glassy ones have 0.15 to 0.4 of it, and some lie between.", "The hybrid's gaps of these glasses can miss those of real films by about 2 eV either way. Silica's is 9.9 eV against a measured 8.9 (Afanas'ev and Stesmans, 2000)."], "this_stack": {"electron_barrier_ev": 1.741, "hole_barrier_ev": 3.172, "r2scan_gap_at_one_k_point_ev": 0.717}, "mean_of_all_stacks": {"electron_barrier_ev": 1.991, "hole_barrier_ev": 2.923, "percent_with_a_gap": 100.0}, "partly_crystallised": false, "strongest_bragg_peak_of_the_cations": 0.162, "mean_atom_of_the_channel_faces": {"bonds_to_insulator_anions": 2.188, "bonds_to_insulator_cations": 0.0, "bonds_along_the_face": 0.0, "share_with_under_four_bonds": 0.0}, "largest_force_left_ev_angstrom": 0.242, "quench_ps": 13.8, "structure_from_learned_potential": {"lattice_angstrom": [[11.361, 0.0, 0.0], [0.0, 11.361, 0.0], [0.0, 0.0, 31.914]], "sites_fractional": [["Ge", 0.9789, 0.9925, 0.439], ["Ge", 0.2923, 0.256, 0.4728], ["Ge", 0.0278, 0.5068, 0.4408], ["Ge", 0.2278, 0.7359, 0.4443], ["Ge", 0.5088, 0.0062, 0.4547], ["Ge", 0.7255, 0.2226, 0.4504], ["Ge", 0.4943, 0.4991, 0.4603], ["Ge", 0.7675, 0.7744, 0.4405], ["Ge", 0.1458, 0.3565, 0.4036], ["Ge", 0.3705, 0.131, 0.4098], ["Ge", 0.1174, 0.8709, 0.3993], ["Ge", 0.3779, 0.6197, 0.4038], ["Ge", 0.6144, 0.3756, 0.4071], ["Ge", 0.8635, 0.1294, 0.3982], ["Ge", 0.6167, 0.8809, 0.4013], ["Ge", 0.8802, 0.6241, 0.4007], ["Ge", 0.0015, 0.254, 0.3572], ["Ge", 0.2506, 0.0027, 0.3599], ["Ge", 0.9977, 0.7481, 0.3545], ["Ge", 0.2507, 0.4975, 0.3574], ["Ge", 0.4979, 0.2489, 0.3595], ["Ge", 0.7448, 0.9993, 0.3553], ["Ge", 0.4969, 0.7475, 0.3578], ["Ge", 0.7463, 0.4949, 0.3593], ["Ge", 0.125, 0.125, 0.3115], ["Ge", 0.375, 0.375, 0.3115], ["Ge", 0.125, 0.625, 0.3115], ["Ge", 0.375, 0.875, 0.3115], ["Ge", 0.625, 0.125, 0.3115], ["Ge", 0.875, 0.375, 0.3115], ["Ge", 0.625, 0.625, 0.3115], ["Ge", 0.875, 0.875, 0.3115], ["Ge", 0.0, 0.0, 0.267], ["Ge", 0.25, 0.25, 0.267], ["Ge", 0.0, 0.5, 0.267], ["Ge", 0.25, 0.75, 0.267], ["Ge", 0.5, 0.0, 0.267], ["Ge", 0.75, 0.25, 0.267], ["Ge", 0.5, 0.5, 0.267], ["Ge", 0.75, 0.75, 0.267], ["Ge", 0.125, 0.375, 0.2225], ["Ge", 0.375, 0.125, 0.2225], ["Ge", 0.125, 0.875, 0.2225], ["Ge", 0.375, 0.625, 0.2225], ["Ge", 0.625, 0.375, 0.2225], ["Ge", 0.875, 0.125, 0.2225], ["Ge", 0.625, 0.875, 0.2225], ["Ge", 0.875, 0.625, 0.2225], ["Ge", 0.0, 0.25, 0.178], ["Ge", 0.25, 0.0, 0.178], ["Ge", 0.0, 0.75, 0.178], ["Ge", 0.25, 0.5, 0.178], ["Ge", 0.5, 0.25, 0.178], ["Ge", 0.75, 0.0, 0.178], ["Ge", 0.5, 0.75, 0.178], ["Ge", 0.75, 0.5, 0.178], ["Ge", 0.125, 0.125, 0.1335], ["Ge", 0.375, 0.375, 0.1335], ["Ge", 0.125, 0.625, 0.1335], ["Ge", 0.375, 0.875, 0.1335], ["Ge", 0.625, 0.125, 0.1335], ["Ge", 0.875, 0.375, 0.1335], ["Ge", 0.625, 0.625, 0.1335], ["Ge", 0.875, 0.875, 0.1335], ["Ge", 0.0043, 0.0004, 0.0842], ["Ge", 0.2541, 0.2473, 0.087], ["Ge", 0.9972, 0.5055, 0.0873], ["Ge", 0.2498, 0.754, 0.0862], ["Ge", 0.4946, 0.0052, 0.0898], ["Ge", 0.7595, 0.2421, 0.0891], ["Ge", 0.4994, 0.504, 0.0871], ["Ge", 0.7519, 0.7511, 0.0866], ["Ge", 0.1328, 0.3847, 0.0447], ["Ge", 0.3611, 0.1051, 0.0411], ["Ge", 0.138, 0.885, 0.0363], ["Ge", 0.3802, 0.6362, 0.0402], ["Ge", 0.6278, 0.3653, 0.0495], ["Ge", 0.8893, 0.1336, 0.037], ["Ge", 0.632, 0.8942, 0.0467], ["Ge", 0.873, 0.6267, 0.0385], ["Ge", 0.0118, 0.282, 0.9931], ["Ge", 0.2816, 0.9616, 0.9763], ["Ge", 0.0127, 0.7467, 0.9932], ["Ge", 0.236, 0.5245, 0.9968], ["Ge", 0.5037, 0.2342, 0.007], ["Ge", 0.7247, 0.0396, 0.9968], ["Ge", 0.5074, 0.7818, 0.9998], ["Ge", 0.7675, 0.4596, 0.0016], ["Y", 0.2796, 0.9585, 0.5331], ["O", 0.2955, 0.6309, 0.6523], ["O", 0.5808, 0.4669, 0.879], ["O", 0.7376, 0.4643, 0.568], ["O", 0.7866, 0.26, 0.7907], ["O", 0.9373, 0.7324, 0.806], ["O", 0.2771, 0.2349, 0.7555], ["O", 0.2825, 0.4976, 0.9452], ["Y", 0.9968, 0.8074, 0.6712], ["O", 0.462, 0.2235, 0.8871], ["Y", 0.6815, 0.614, 0.9113], ["Y", 0.9624, 0.7042, 0.8727], ["O", 0.3721, 0.8449, 0.5805], ["Y", 0.5622, 0.8887, 0.9068], ["O", 0.1916, 0.0828, 0.6987], ["Y", 0.8389, 0.8509, 0.5332], ["O", 0.6809, 0.8151, 0.5687], ["O", 0.6274, 0.0622, 0.6121], ["O", 0.6205, 0.4825, 0.4938], ["O", 0.9733, 0.4157, 0.6278], ["O", 0.3928, 0.9377, 0.8728], ["O", 0.2525, 0.14, 0.8578], ["Y", 0.9951, 0.2479, 0.5057], ["Y", 0.3756, 0.8045, 0.8199], ["O", 0.3246, 0.6248, 0.8568], ["Ga", 0.6987, 0.7811, 0.6256], ["O", 0.6259, 0.3841, 0.7439], ["Y", 0.6625, 0.1238, 0.5462], ["O", 0.5013, 0.5058, 0.8007], ["O", 0.9493, 0.4422, 0.4841], ["Y", 0.2899, 0.2827, 0.9173], ["O", 0.1375, 0.4434, 0.6958], ["Ga", 0.2737, 0.751, 0.6139], ["O", 0.0888, 0.5584, 0.8828], ["O", 0.9863, 0.9451, 0.7305], ["O", 0.4355, 0.904, 0.9707], ["O", 0.2782, 0.0568, 0.6028], ["O", 0.2648, 0.8151, 0.4891], ["O", 0.7758, 0.2929, 0.8797], ["O", 0.556, 0.8595, 0.7913], ["Ga", 0.8618, 0.9125, 0.9142], ["O", 0.0525, 0.6936, 0.7258], ["O", 0.483, 0.0971, 0.8012], ["O", 0.8882, 0.3767, 0.9766], ["O", 0.3181, 0.1451, 0.513], ["O", 0.1213, 0.6342, 0.9777], ["O", 0.9211, 0.6797, 0.5398], ["O", 0.1779, 0.3317, 0.504], ["Y", 0.7806, 0.4601, 0.6339], ["O", 0.1427, 0.7953, 0.8584], ["Y", 0.2209, 0.6733, 0.915], ["Ga", 0.825, 0.9565, 0.7458], ["O", 0.5309, 0.6477, 0.7216], ["O", 0.4811, 0.9455, 0.5059], ["O", 0.8695, 0.8892, 0.4633], ["Ga", 0.417, 0.0985, 0.8557], ["O", 0.5539, 0.8186, 0.6502], ["O", 0.6261, 0.1563, 0.9775], ["Ga", 0.1949, 0.5194, 0.8398], ["O", 0.0491, 0.8865, 0.5558], ["Y", 0.8047, 0.0662, 0.6446], ["Y", 0.4601, 0.996, 0.6381], ["Y", 0.7663, 0.2671, 0.7242], ["O", 0.9603, 0.2098, 0.6981], ["O", 0.5868, 0.7336, 0.9553], ["Y", 0.1687, 0.2628, 0.8123], ["Y", 0.5364, 0.449, 0.5608], ["Ga", 0.0006, 0.3624, 0.6817], ["O", 0.5538, 0.711, 0.8627], ["O", 0.4449, 0.9652, 0.7052], ["O", 0.7167, 0.7279, 0.491], ["O", 0.2017, 0.3068, 0.6343], ["O", 0.9588, 0.791, 0.942], ["Y", 0.8828, 0.1575, 0.8359], ["Y", 0.799, 0.543, 0.5137], ["Y", 0.7326, 0.7512, 0.8091], ["Y", 0.9413, 0.5625, 0.7619], ["O", 0.7531, 0.0632, 0.711], ["O", 0.2554, 0.0824, 0.9428], ["Ga", 0.0487, 0.1034, 0.7295], ["O", 0.7703, 0.5639, 0.7968], ["O", 0.2615, 0.383, 0.8574], ["Y", 0.2323, 0.5905, 0.726], ["Ga", 0.0447, 0.723, 0.5727], ["O", 0.3846, 0.466, 0.7106], ["Ga", 0.4747, 0.5635, 0.8524], ["O", 0.1363, 0.6098, 0.4658], ["O", 0.9656, 0.0026, 0.8852], ["O", 0.7318, 0.2601, 0.6507], ["O", 0.849, 0.5575, 0.8898], ["O", 0.0396, 0.0775, 0.479], ["Y", 0.3444, 0.0563, 0.7524], ["Y", 0.6128, 0.2988, 0.9177], ["Y", 0.2552, 0.2429, 0.5749], ["O", 0.0343, 0.1335, 0.7854], ["Y", 0.577, 0.8283, 0.7196], ["O", 0.3092, 0.4318, 0.5726], ["O", 0.011, 0.0223, 0.6348], ["O", 0.4473, 0.1936, 0.6589], ["O", 0.0105, 0.2936, 0.8506], ["Y", 0.6804, 0.4041, 0.8145], ["O", 0.6248, 0.1079, 0.473], ["O", 0.0829, 0.2889, 0.944], ["O", 0.0729, 0.1695, 0.5606], ["O", 0.391, 0.3844, 0.4813], ["O", 0.4289, 0.6022, 0.5008], ["O", 0.5651, 0.425, 0.6322], ["Y", 0.5032, 0.5987, 0.6526], ["Ga", 0.5143, 0.4979, 0.7437], ["Y", 0.514, 0.7565, 0.5385], ["O", 0.6807, 0.4676, 0.9562], ["O", 0.7063, 0.6307, 0.6453], ["O", 0.8408, 0.0399, 0.5641], ["O", 0.8764, 0.4369, 0.711], ["O", 0.7771, 0.7997, 0.8817], ["O", 0.252, 0.9437, 0.7948], ["O", 0.8233, 0.8695, 0.6452], ["Ga", 0.1735, 0.0191, 0.6458], ["O", 0.7772, 0.9925, 0.8004], ["Ga", 0.5736, 0.2585, 0.6314], ["O", 0.195, 0.6577, 0.5693], ["Y", 0.1727, 0.9776, 0.8854], ["Y", 0.3026, 0.2976, 0.6917], ["Ga", 0.616, 0.0068, 0.8121], ["Y", 0.1034, 0.8203, 0.782], ["Y", 0.259, 0.5261, 0.5186], ["O", 0.761, 0.8079, 0.7422], ["O", 0.2214, 0.8535, 0.9399], ["O", 0.6225, 0.0275, 0.8685], ["Y", 0.9439, 0.3937, 0.9012], ["O", 0.1233, 0.5044, 0.7881], ["O", 0.5001, 0.6248, 0.5846], ["O", 0.0247, 0.6694, 0.6261], ["O", 0.7413, 0.9623, 0.9484], ["Ga", 0.0019, 0.0337, 0.5768], ["O", 0.7929, 0.2367, 0.501], ["O", 0.4453, 0.3109, 0.9642], ["O", 0.547, 0.2538, 0.5712], ["O", 0.1851, 0.855, 0.6473], ["Y", 0.156, 0.4964, 0.6246], ["O", 0.2671, 0.7185, 0.773]]}, "structure_after_r2scan": {"lattice_angstrom": [[11.361, 0.0, 0.0], [0.0, 11.361, 0.0], [0.0, 0.0, 31.914]], "sites_fractional": [["Ge", 0.9824, 0.9774, 0.4394], ["Ge", 0.3124, 0.2291, 0.4791], ["Ge", 0.0392, 0.504, 0.4417], ["Ge", 0.2388, 0.7379, 0.4471], ["Ge", 0.5361, 0.0049, 0.4531], ["Ge", 0.7349, 0.2317, 0.4465], ["Ge", 0.4827, 0.4872, 0.4611], ["Ge", 0.7763, 0.763, 0.4374], ["Ge", 0.1542, 0.3528, 0.4017], ["Ge", 0.3797, 0.1222, 0.4123], ["Ge", 0.1232, 0.8635, 0.3996], ["Ge", 0.3812, 0.6197, 0.4049], ["Ge", 0.6112, 0.3742, 0.4064], ["Ge", 0.8743, 0.1271, 0.3992], ["Ge", 0.6296, 0.8762, 0.3994], ["Ge", 0.8873, 0.6149, 0.3997], ["Ge", 0.0048, 0.2572, 0.3563], ["Ge", 0.2512, 0.0019, 0.3602], ["Ge", 0.9994, 0.7459, 0.3539], ["Ge", 0.2501, 0.5008, 0.3567], ["Ge", 0.4971, 0.2466, 0.3592], ["Ge", 0.7511, 0.0021, 0.3547], ["Ge", 0.4987, 0.7479, 0.3572], ["Ge", 0.7448, 0.4934, 0.3584], ["Ge", 0.125, 0.125, 0.3115], ["Ge", 0.375, 0.375, 0.3115], ["Ge", 0.125, 0.625, 0.3115], ["Ge", 0.375, 0.875, 0.3115], ["Ge", 0.625, 0.125, 0.3115], ["Ge", 0.875, 0.375, 0.3115], ["Ge", 0.625, 0.625, 0.3115], ["Ge", 0.875, 0.875, 0.3115], ["Ge", 0.0, 0.0, 0.267], ["Ge", 0.25, 0.25, 0.267], ["Ge", 0.0, 0.5, 0.267], ["Ge", 0.25, 0.75, 0.267], ["Ge", 0.5, 0.0, 0.267], ["Ge", 0.75, 0.25, 0.267], ["Ge", 0.5, 0.5, 0.267], ["Ge", 0.75, 0.75, 0.267], ["Ge", 0.125, 0.375, 0.2225], ["Ge", 0.375, 0.125, 0.2225], ["Ge", 0.125, 0.875, 0.2225], ["Ge", 0.375, 0.625, 0.2225], ["Ge", 0.625, 0.375, 0.2225], ["Ge", 0.875, 0.125, 0.2225], ["Ge", 0.625, 0.875, 0.2225], ["Ge", 0.875, 0.625, 0.2225], ["Ge", 0.0, 0.25, 0.178], ["Ge", 0.25, 0.0, 0.178], ["Ge", 0.0, 0.75, 0.178], ["Ge", 0.25, 0.5, 0.178], ["Ge", 0.5, 0.25, 0.178], ["Ge", 0.75, 0.0, 0.178], ["Ge", 0.5, 0.75, 0.178], ["Ge", 0.75, 0.5, 0.178], ["Ge", 0.125, 0.125, 0.1335], ["Ge", 0.375, 0.375, 0.1335], ["Ge", 0.125, 0.625, 0.1335], ["Ge", 0.375, 0.875, 0.1335], ["Ge", 0.625, 0.125, 0.1335], ["Ge", 0.875, 0.375, 0.1335], ["Ge", 0.625, 0.625, 0.1335], ["Ge", 0.875, 0.875, 0.1335], ["Ge", 0.0034, 0.9996, 0.0846], ["Ge", 0.2537, 0.2455, 0.0877], ["Ge", 0.9953, 0.5046, 0.0876], ["Ge", 0.2487, 0.7523, 0.0867], ["Ge", 0.4938, 0.0041, 0.0903], ["Ge", 0.7571, 0.2425, 0.0893], ["Ge", 0.4987, 0.5032, 0.088], ["Ge", 0.7507, 0.7502, 0.0872], ["Ge", 0.1278, 0.3789, 0.0458], ["Ge", 0.3539, 0.0978, 0.0418], ["Ge", 0.1316, 0.8775, 0.0368], ["Ge", 0.3751, 0.6305, 0.0404], ["Ge", 0.6192, 0.3605, 0.0498], ["Ge", 0.882, 0.1277, 0.037], ["Ge", 0.6248, 0.8866, 0.0469], ["Ge", 0.8643, 0.6203, 0.0385], ["Ge", 0.0016, 0.2785, 0.9955], ["Ge", 0.2692, 0.9483, 0.9772], ["Ge", 0.0054, 0.7371, 0.995], ["Ge", 0.2281, 0.518, 0.9984], ["Ge", 0.4951, 0.2268, 0.0087], ["Ge", 0.7151, 0.0312, 0.9979], ["Ge", 0.499, 0.7754, 0.0001], ["Ge", 0.7566, 0.4528, 0.0022], ["Y", 0.1989, 0.9639, 0.5345], ["O", 0.2649, 0.6139, 0.6526], ["O", 0.5648, 0.4502, 0.8788], ["O", 0.7203, 0.443, 0.5672], ["O", 0.7573, 0.2353, 0.7923], ["O", 0.918, 0.714, 0.8078], ["O", 0.2517, 0.2135, 0.7572], ["O", 0.2709, 0.4865, 0.9468], ["Y", 0.9588, 0.78, 0.673], ["O", 0.4461, 0.2033, 0.8886], ["Y", 0.6664, 0.5988, 0.9112], ["Y", 0.9471, 0.6881, 0.8744], ["O", 0.3343, 0.8315, 0.5834], ["Y", 0.5494, 0.8748, 0.9064], ["O", 0.1634, 0.0615, 0.7002], ["Y", 0.8021, 0.8263, 0.5315], ["O", 0.6422, 0.7958, 0.5668], ["O", 0.5853, 0.0386, 0.6136], ["O", 0.6089, 0.4839, 0.4942], ["O", 0.9443, 0.3942, 0.6301], ["O", 0.3792, 0.9205, 0.8727], ["O", 0.234, 0.1216, 0.8587], ["Y", 0.0062, 0.2317, 0.5014], ["Y", 0.3537, 0.7865, 0.8199], ["O", 0.3083, 0.6065, 0.8569], ["Ga", 0.6638, 0.7568, 0.6226], ["O", 0.6021, 0.3649, 0.7439], ["Y", 0.614, 0.0819, 0.547], ["O", 0.4785, 0.4859, 0.8004], ["O", 0.9878, 0.4493, 0.4915], ["Y", 0.2749, 0.2662, 0.9191], ["O", 0.1131, 0.4238, 0.6971], ["Ga", 0.2356, 0.7338, 0.6146], ["O", 0.0742, 0.5433, 0.8843], ["O", 0.9629, 0.9242, 0.731], ["O", 0.4242, 0.8952, 0.9714], ["O", 0.2387, 0.032, 0.6056], ["O", 0.2751, 0.8188, 0.4933], ["O", 0.7607, 0.2715, 0.8832], ["O", 0.5355, 0.8405, 0.7903], ["Ga", 0.8465, 0.896, 0.9162], ["O", 0.0271, 0.6727, 0.727], ["O", 0.4619, 0.0773, 0.8016], ["O", 0.8793, 0.3726, 0.9785], ["O", 0.3137, 0.1228, 0.5213], ["O", 0.1132, 0.6252, 0.9795], ["O", 0.8882, 0.6603, 0.5427], ["O", 0.1818, 0.3066, 0.4944], ["Y", 0.7526, 0.4389, 0.6335], ["O", 0.1273, 0.7792, 0.8598], ["Y", 0.2072, 0.6587, 0.9157], ["Ga", 0.8023, 0.9345, 0.7457], ["O", 0.5019, 0.629, 0.7206], ["O", 0.5321, 0.941, 0.5047], ["O", 0.8698, 0.8795, 0.4636], ["Ga", 0.3973, 0.082, 0.856], ["O", 0.5204, 0.7932, 0.6497], ["O", 0.6174, 0.1482, 0.9796], ["Ga", 0.1773, 0.501, 0.841], ["O", 0.0155, 0.8706, 0.5573], ["Y", 0.7654, 0.0411, 0.6444], ["Y", 0.4198, 0.9638, 0.6377], ["Y", 0.7428, 0.2452, 0.7253], ["O", 0.9363, 0.1923, 0.7025], ["O", 0.5739, 0.7224, 0.9553], ["Y", 0.1455, 0.2435, 0.8143], ["Y", 0.5248, 0.4367, 0.5575], ["Ga", 0.9755, 0.3421, 0.6836], ["O", 0.5394, 0.6934, 0.8622], ["O", 0.4234, 0.9487, 0.7053], ["O", 0.7219, 0.7037, 0.4846], ["O", 0.1683, 0.2827, 0.6364], ["O", 0.9478, 0.778, 0.9438], ["Y", 0.8581, 0.1363, 0.8381], ["Y", 0.796, 0.508, 0.5116], ["Y", 0.7151, 0.7343, 0.8097], ["Y", 0.9207, 0.5415, 0.7638], ["O", 0.7259, 0.0399, 0.7116], ["O", 0.2405, 0.0688, 0.9438], ["Ga", 0.0242, 0.0828, 0.7322], ["O", 0.7488, 0.5456, 0.7984], ["O", 0.2405, 0.3635, 0.8592], ["Y", 0.2093, 0.5755, 0.7247], ["Ga", 0.0126, 0.7041, 0.5739], ["O", 0.3589, 0.4453, 0.7104], ["Ga", 0.459, 0.5474, 0.8518], ["O", 0.1434, 0.6141, 0.4651], ["O", 0.9491, 0.9847, 0.886], ["O", 0.6983, 0.2362, 0.652], ["O", 0.8349, 0.5415, 0.8913], ["O", 0.0586, 0.0452, 0.4815], ["Y", 0.3218, 0.0367, 0.7531], ["Y", 0.5965, 0.2845, 0.9186], ["Y", 0.2795, 0.2209, 0.5884], ["O", 0.0125, 0.1093, 0.7883], ["Y", 0.5569, 0.8075, 0.7184], ["O", 0.2682, 0.412, 0.575], ["O", 0.9704, 0.0116, 0.6346], ["O", 0.3993, 0.1842, 0.649], ["O", 0.9874, 0.2733, 0.8515], ["Y", 0.6558, 0.3858, 0.8135], ["O", 0.6382, 0.1218, 0.4722], ["O", 0.0692, 0.2768, 0.9459], ["O", 0.0596, 0.1337, 0.5562], ["O", 0.4018, 0.3623, 0.4895], ["O", 0.4003, 0.5843, 0.5004], ["O", 0.5406, 0.4066, 0.6302], ["Y", 0.4718, 0.5788, 0.6509], ["Ga", 0.49, 0.4793, 0.743], ["Y", 0.461, 0.7482, 0.5384], ["O", 0.6691, 0.4543, 0.9567], ["O", 0.6762, 0.6089, 0.6445], ["O", 0.8017, 0.0233, 0.5631], ["O", 0.8528, 0.4158, 0.714], ["O", 0.7609, 0.7825, 0.8842], ["O", 0.2314, 0.9241, 0.7954], ["O", 0.7864, 0.8459, 0.6447], ["Ga", 0.1313, 0.0002, 0.6475], ["O", 0.7576, 0.9679, 0.8003], ["Ga", 0.5439, 0.24, 0.6299], ["O", 0.1628, 0.6403, 0.5693], ["Y", 0.1546, 0.9607, 0.8868], ["Y", 0.2674, 0.2813, 0.6943], ["Ga", 0.596, 0.9874, 0.8113], ["Y", 0.0809, 0.8025, 0.7822], ["Y", 0.2333, 0.4987, 0.5178], ["O", 0.7419, 0.7838, 0.7415], ["O", 0.2101, 0.8392, 0.9409], ["O", 0.6136, 0.0092, 0.8673], ["Y", 0.926, 0.3755, 0.9022], ["O", 0.1015, 0.4838, 0.7901], ["O", 0.4697, 0.6071, 0.5829], ["O", 0.9934, 0.6468, 0.6273], ["O", 0.7277, 0.9536, 0.9493], ["Ga", 0.961, 0.0212, 0.5768], ["O", 0.8148, 0.2813, 0.4909], ["O", 0.4323, 0.2964, 0.9652], ["O", 0.5148, 0.2357, 0.5702], ["O", 0.1431, 0.8351, 0.649], ["Y", 0.1255, 0.4733, 0.6235], ["O", 0.243, 0.6991, 0.7735]]}, "definitions": "The barrier for holes is the channel's valence edge less the insulator's, and that for electrons is the insulator's conduction edge less the channel's. By our own rule, the glass's valence edge passes over one filled level for every 20 anions, which in oxides usually puts it 0.2 to 0.7 eV under the highest, and with nitrogen can put it further. Its conduction edge passes over up to as many empty levels that are spread over fewer than ten atoms.", "run_times": ["r²SCAN and HSE06 on the channel's crystal in our DFT code (8 atoms): 44 s on 16 vCPUs (Intel Xeon).", "melt, quench and vibrations of the glass with PET-MAD, 6 runs (100 atoms): 1,458 to 2,044 s each on 4 vCPUs (AMD EPYC).", "r²SCAN relaxation of the glass in our DFT code, 6 runs (100 atoms): 153 to 437 s each on 16 vCPUs (AMD EPYC, Intel Xeon).", "levels of the glass in our DFT code, once with HSE06 and twice with dielectric-dependent PBE0, 6 runs (100 atoms): 248 to 917 s each on 16 vCPUs (AMD EPYC, Intel Xeon).", "melt and quench of the insulator on the channel with PET-MAD, 10 runs (229 atoms): 571 to 1,191 s each on 16 vCPUs (AMD EPYC, Intel Xeon).", "r²SCAN relaxation of the stack in our DFT code, 10 runs (229 atoms): 255 to 550 s each on 16 vCPUs (AMD EPYC, Intel Xeon)."]}